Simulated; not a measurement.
{"formula": "SiAs4Se8", "space_group": "F-43m", "property": "relaxed structure and formation energy", "method": {"name": "r²SCAN+rVV10", "program": "dft", "known_error": "On compounds with a large volume per atom in our tests, it missed measured formation enthalpies by 0.06 eV per atom and volumes by 1.7% on average. Its competing phases and elements may have used any of our builds. Put on one zero, their energies agreed within 0.13 meV per atom in nine of ten, but about one magnetic run in fifty ended in another state."}, "notes": ["A learned potential took the relaxation's first steps, and DFT finished it. No distortion of lower symmetry was looked for, except any that an order of spins or orbitals brings, so the crystal may be unstable against one.", "The hull is built from a list of measured and predicted phases of these elements, in the same method. Most of those were relaxed by a learned potential and then loosely by DFT, which in a few left the potential's cell as it was.", "A label such as Se1 counts that element's sites, in the structure's order.", "The formation energy is relative to diamond Si, grey As and trigonal Se.", "Our list of phases has no other structure of this formula, so none was compared."], "caution": "Some of these results are doubtful; see the notes after them.", "values": {"formation_energy_eV_per_atom": -0.172, "energy_above_hull_meV_per_atom": 49, "cohesive_energy_eV_per_atom": 3.15, "band_gap_eV": 0.7, "gap_is_direct": false, "least_direct_gap_eV": 1.4, "density_g_per_cm3": 4.91, "volume_Å3_per_atom": 24.98, "magnetic_order": "none", "dimensions_of_bonding": 3, "is_polar": false, "nearest_neighbours_Å": {"Si–Se": 2.28, "As–Se": 2.56}, "neighbours": {"Si": "4 Se at 2.28 Å [SiSe₄ tetrahedron]", "As": "6 Se (3 at 2.56 and 3 at 2.89 Å)", "Se1": "1 Si at 2.28 Å and 3 As at 2.89 Å", "Se2": "3 As at 2.56 Å"}, "lowest_mixture_of_other_formulas": [{"formula": "As2Se3", "space_group": "P2_1/c", "share_of_atoms": 0.769, "formation_energy_eV_per_atom": -0.137, "structure_is_from": "the Materials Project"}, {"formula": "SiSe2", "space_group": "P2_1/c", "share_of_atoms": 0.231, "formation_energy_eV_per_atom": -0.504, "structure_is_by_analogy": true}], "energy_above_that_mixture_meV_per_atom": 49}, "structure": {"cell": {"a": 10.911}, "sites": [["Si", "4a", 0, 0, 0], ["As", "16e", 0.3853, 0.3853, 0.3853], ["Se", "16e", 0.1207, 0.1207, 0.1207], ["Se", "16e", 0.6193, 0.6193, 0.6193]], "relaxed_in": "r²SCAN+rVV10", "before_relaxation": {"source": "a calculated one from the Open Quantum Materials Database", "space_group": "F-43m", "cell": {"a": 11.063}, "sites": [["Si", "4a", 0, 0, 0], ["As", "16e", 0.3855, 0.3855, 0.3855], ["Se", "16e", 0.1208, 0.1208, 0.1208], ["Se", "16e", 0.6185, 0.6185, 0.6185]]}}, "notes_on_the_results": {"notes": ["With a gap as narrow as this crystal's, r²SCAN+rVV10 can put the wrong valley lowest, as it does in Ge.", "Through its 4 Se, Si shares corners with 12 As. Through its 6 Se, As shares edges with 6 As, and corners with 3 Si.", "The SiSe₂ in the mixture lies 15 meV per atom below a measured form, which is in space group Ibam (COD 2107125).", "No moments survive from a start with parallel spins.", "The band gap is indirect, from X to L. The least direct gap lies at L.", "At its size, the gap in r²SCAN+rVV10 is typically 20 to 40% too narrow, by our tests, and can be under half the real one."]}, "run_times": {"relaxation_and_ground_state": ["The learned potential PET-MAD, first guess at the structure, which DFT may not use (13 atoms): 14 s on 4 vCPUs (Intel Xeon).", "r²SCAN+rVV10 single point (13 atoms, 3×3×3 k-mesh, spin-polarised): 13 s on 4 vCPUs (AMD EPYC).", "r²SCAN+rVV10 relaxation (13 atoms, 3×3×3 k-mesh, 7 steps): 19 s on 4 vCPUs (AMD EPYC).", "r²SCAN+rVV10 relaxation (13 atoms, 5×5×5 k-mesh, 5 steps): 9 s on 16 vCPUs (AMD EPYC).", "r²SCAN+rVV10 single point with band energies (13 atoms, 4×4×4 k-mesh, bands at 34 k-points): 11 s on 16 vCPUs (AMD EPYC).", "r²SCAN+rVV10 single point with band energies (13 atoms, 4×4×4 k-mesh, bands at 21 k-points): 12 s on 4 vCPUs (AMD EPYC).", "Together these used 9.2 vCPU-minutes."]}}